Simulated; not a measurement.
{"property": "core-level binding energies and their shifts (XPS)", "surface": "Ge(100)-(2×1), with one OH and one H on each dimer, and every OH on the same side of the row", "species": "What this step leaves on the surface.", "step": "First ligand exchange, on Ge(100)-(2×1), with one OH and one H on each dimer, and every OH on the same side of the row: InMe₃ binds at O–H and loses Me as CH₄", "equation": "O–H* + InMe₃ → O–InMe₂* + CH₄", "notation": "A star marks what is bound to the surface. Me is methyl.", "molecules": ["InMe₃, trimethylindium (TMIn)", "CH₄, methane"], "structure_from": "r²SCAN+rVV10 in our DFT code relaxed it, after a search with a learned potential. In that functional the step's energy is -1.75 eV, where a negative one is downhill. That doesn't show that the step occurs, and the product may have lower forms.", "series": ["Core levels after a step on several surfaces: InMe₃ binds at X–H and loses Me as CH₄, changing the surface", "Core levels after a step on Ge(100)-(2×1), with one OH and one H on each dimer, and every OH on the same side of the row: MMe₃ binds at O–H and loses Me as CH₄, changing the central atom M"], "slab": "The slab was cut from the bulk crystal, with 7 atomic layers and an H-capped back. The lowest 2 layers and their H are held. The best arrangements from annealing with the learned potential PET-MAD-S were at most 0.01 eV lower in DFT. Here its cell has 56 Ge, 4 O, 29 H, In and 2 C in all, on 1.28 nm², which makes 0.78 of the added species per nm².", "definition": "A binding energy is the energy that takes one electron out of that atom's core shell, with the other electrons relaxed and the nuclei held, as in the main line of an X-ray photoelectron spectrum (XPS). It counts from the clean face's vacuum level, with the substrate's own lines held where they are on the clean face, as spectra are aligned in practice. A measured spectrum counts from the sample's Fermi level, and so lies several eV lower, so it's the distances between the lines here, the substrate's included, that compare with one. A shift is this line less the other, so that a positive one is a higher binding energy. Its initial-state part is the change in the depth of the shell's Kohn–Sham level without a hole, and its final-state part is the rest, which is negative where the hole is better screened. Satellites, multiplets and vibrations are left out.", "method": "Plane-wave PAW DFT in VASP 6.6.1, in r²SCAN, HSE06 and PBEsol, all on that one structure, with a cutoff of 450 eV, real-space projectors, Gaussian smearing of 0.05 eV, a shifted 2×2 mesh, and the Coulomb kernel cut off across the vacuum. The PAW files are Ge_d, O, H, In_d and C. Each energy is the difference of two self-consistent total energies, with and without the hole (ΔSCF). The hole is spherical and has no spin, and the rest of the core is frozen. The runs have no spin. The electron leaves the slab. Our own classical correction turns the thin slab, with a hole in every cell, into a thick solid with one hole. It treats the hole as a charge in a layered dielectric (after Komsa and Pasquarello, Phys. Rev. Lett. 110, 095505, 2013), whose permittivity is the slab's own answer to a field in r²SCAN. With a hole the bands' fillings are held, with few or no empty bands, so VASP's warnings of too few bands and of their order are expected. The energy is minimised until a step gains under 3 meV, or for at most 16 steps (twice, if those still gain over 30), in PBEsol from the ground state's orbitals, and then in each other functional from the last one's. That aims at the state which grows out of the ground state, though where the hole pulls an empty level down, electrons can drift into it. Ge's 3d shell is in the valence, so a hole in its 3p shell stands in for one in 3d. HSE06 took one point of that mesh, plus r²SCAN's change from there to the whole mesh. Charges are Bader's, from critic2, and count the hole's own. They're only a rough guide to a shift, since a hole makes its atom's basin swell, and the border between two atoms of one element moves easily. So a species' gain of Bader electrons overstates what the hole draws from the slab, most of all where its atom is bonded to the surface. A bond here is a distance within about 0.4 Å of the sum of two covalent radii.", "scale": "The calculation gives only differences, so each functional is made to match one measured line of each element, which no shift depends on: In 3d5/2 at 443.9 eV from the Fermi level in indium (as given by the X-Ray Data Booklet), with HSE06 made to match r²SCAN on InMe3 gas instead; C 1s at 290.84 eV in CH4 gas (as given by Wang and Chong, 2025); O 1s at 539.9 eV in H2O gas (as given by Ozaki et al., 2016); Ge 3d5/2 at 36.85 eV in GeH4 gas (our estimate from the unresolved doublet's 36.9 eV in Perry and Jolly, 1973, on a later calibration). ", "known_errors": "Our lab check was on bare and ended faces of Si, Ge, diamond and SiC, small organic molecules on Si and Ge, and bare III–V faces. r²SCAN missed 31 measured shifts between two lines of one element in one sample by 0.12 eV on average, or 25% of their mean size (HSE06 by 0.12 eV and PBEsol by 0.14 eV), and by 0.6 at most, and had the right sign in 24 of the 25 of 0.2 eV or more. It missed 6 distances between lines of unlike elements by 0.17 eV on average, or 0.06% (HSE06 by 0.16 eV and PBEsol by 0.24 eV), and by 0.3 at most. In a change of those from one species or surface to another it missed by 0.23 eV, or 25% of the changes' mean size. That met our own marks. It had no case like this one, with such a species on this sort of substrate, so these values' errors may be larger. The scale of In is set in a metallic crystal, and carries over to other materials less well. On such scales r²SCAN's binding energies of gases were off from measurements by -0.1 to +0.1 eV for Sn, -1.2 to -0.3 eV for Ti, -1.1 to -0.3 eV for Cr, +0.3 to +0.4 eV for Fe and +0.2 to +0.9 eV for Co (at most 0.3%), and no other element was tested. A distance between such a line and another element's has that error too, and shifts between like compounds should be surer. On the molecules by which we chose the PAW files, r²SCAN's shifts differed on average from those of all-electron PySCF, whose whole core relaxes, by 0.04 eV for In (2%; 3 molecules; 0.08 eV in the final-state part alone), 0.05 eV for C (1%; 10 molecules; 0.03 eV in the final-state part alone), 0.03 eV for O (2%; 8 molecules; 0.05 eV in the final-state part alone) and 0.04 eV for Ge (1%; 5 molecules; 0.10 eV in the final-state part alone). In tests on a few insulators and semiconductors, a line moved by 0.03 eV on average and 0.16 at most with the holes twice as far apart, at the same coverage (21 holes, in PBEsol); by 0.03 eV on average and 0.10 at most with a thicker slab (9 holes, in PBEsol); by 0.01 eV on average and 0.08 at most with a finer k-mesh (15 holes, in PBEsol); by 0.03 eV on average and 0.13 at most with a cutoff of 600 eV and exact projectors (9 holes, in r²SCAN). No shift of a surface species from a free molecule was checked against measurements, and such a one also has the error of the face's vacuum level. The lines are for this coverage, and include the field of the species in the other cells. In three PBEsol tests outside metals, a quarter of the coverage moved a line by 0.14 to 0.37 eV, or 14 to 27% of the species' change to the vacuum level. A line also depends on its structure: bonds 0.02 Å shorter moved one molecule's Hf 4f by 0.22 eV.", "substrate": {"about": "Its own lines are of a hole on one atom near the clean slab's middle, which is only 6 Å under its outermost atoms, moved by their initial-state shifts to the mean of that element's atoms there.", "binding_energy_eV": {"Ge 3d5/2": {"r²SCAN": 33.84, "HSE06": 33.95, "PBEsol": 33.87}}, "standard_deviation_of_those_atoms'_levels_in_r²SCAN_eV": {"Ge": 0.11}, "electronic_permittivity_in_the_slab's_middle_in_r²SCAN": 14.9, "change_of_the_vacuum_level_from_the_clean_face's_in_r²SCAN_eV": -0.23}, "lines": [{"line": "In 3d5/2", "atom": "In1", "which_is": "In in C2H6In, bonded to 2 C, and to 2 O of the surface", "atoms_like_it_with_itself": 1, "bond_lengths_ang": {"C": [2.14, 2.15], "surface O": [2.09, 2.37]}, "height_over_the_clean_face's_outermost_heavy_atom_ang": 1.3, "binding_energy_eV": {"r²SCAN": 449.19, "HSE06": 449.19, "PBEsol": 449.14}, "shifts": [{"from": "free InMe3's In bonded to 3 C", "eV": {"r²SCAN": -1.3, "HSE06": -1.3, "PBEsol": -1.36}, "initial-state_part_in_r²SCAN_eV": 0.15, "final-state_part_in_r²SCAN_eV": -1.45}], "in_r²SCAN": {"bader_charge_without_and_with_the_hole_e": [1.42, 1.82], "species'_gain_of_bader_electrons_with_the_hole": 0.23, "correction_for_the_hole's_images_already_included_eV": 2.85}}, {"line": "C 1s", "atom": "C2", "which_is": "C in C2H6In, bonded to 3 H and In", "atoms_like_it_with_itself": 2, "bond_lengths_ang": {"H": [1.09, 1.09, 1.09], "In": [2.14]}, "height_over_the_clean_face's_outermost_heavy_atom_ang": 1.7, "binding_energy_eV": {"r²SCAN": 288.39, "HSE06": 288.44, "PBEsol": 288.49}, "shifts": [{"from": "free InMe3's C bonded to 3 H and In", "eV": {"r²SCAN": -0.96, "HSE06": -0.95, "PBEsol": -0.98}, "initial-state_part_in_r²SCAN_eV": 0.37, "final-state_part_in_r²SCAN_eV": -1.33}], "in_r²SCAN": {"bader_charge_without_and_with_the_hole_e": [-0.32, -1.19], "species'_gain_of_bader_electrons_with_the_hole": 0.13, "correction_for_the_hole's_images_already_included_eV": 2.97}}, {"line": "O 1s", "atom": "O3", "which_is": "surface O bonded to H and Ge, and to In of the species", "atoms_like_it_with_itself": 1, "bond_lengths_ang": {"H": [0.96], "Ge": [1.86], "species In": [2.37]}, "height_over_the_clean_face's_outermost_heavy_atom_ang": -0.1, "binding_energy_eV": {"r²SCAN": 536.83, "HSE06": 536.81, "PBEsol": 536.78}, "in_r²SCAN": {"bader_charge_without_and_with_the_hole_e": [-1.27, -0.81], "correction_for_the_hole's_images_already_included_eV": 2.53}}, {"line": "O 1s", "atom": "O4", "which_is": "surface O bonded to Ge, and to In of the species", "atoms_like_it_with_itself": 1, "bond_lengths_ang": {"Ge": [1.73], "species In": [2.09]}, "height_over_the_clean_face's_outermost_heavy_atom_ang": 0.0, "binding_energy_eV": {"r²SCAN": 533.91, "HSE06": 533.85, "PBEsol": 534.05}, "in_r²SCAN": {"bader_charge_without_and_with_the_hole_e": [-1.24, -0.77], "correction_for_the_hole's_images_already_included_eV": 2.55}}], "agreement_of_the_functionals": {"shifts_whose_sign_they_agree_on": 2, "shifts_whose_sign_they_disagree_on": 0, "their_mean_span": "0.05 eV, or 4% of the shifts' mean size"}, "clean_face's_top_atoms'_binding_energies_in_r²SCAN_eV": ["O bonded to H and Ge, 0.0 Å deep: 536.06"], "structure": {"about": "In Å, with z along the outward normal. The atoms with lines are numbered, and the rest of the species and the slab's nearest atoms follow.", "cell_ang": [[11.313, 0.0, 0.0], [0.0, 11.313, 0.0], [0.0, 0.0, 24.0]], "atoms": ["In1 0.00 0.00 0.00", "C2 -1.62 1.35 0.39", "O3 -1.29 -1.43 -1.39", "O4 1.25 1.08 -1.29", "C 1.24 -1.56 0.80", "H 0.65 -2.33 1.30", "H 1.96 -1.15 1.50", "H 1.78 -2.02 -0.03", "H -2.00 1.68 -0.58", "H -2.43 0.87 0.94", "H -1.28 2.22 0.94", "H -1.90 -2.00 -0.91", "Ge 1.82 0.71 -2.88", "Ge -0.91 -2.09 -3.09", "H -4.47 1.42 -1.51", "H 1.16 -4.22 -1.51", "H -1.63 4.24 -1.50", "H 4.04 -1.47 -1.51", "Ge 0.04 -0.21 -4.30", "Ge 3.64 -1.05 -2.93", "Ge 2.79 2.59 -4.16"]}, "run_times": ["the ground state of a slab in VASP, in PBEsol and then r²SCAN, with its answer to a field (92 atoms): 1,630 s on 16 vCPUs (AMD EPYC).", "the ground state of a slab in VASP, in PBEsol and then r²SCAN and then HSE06 (92 atoms): 2,841 s on 16 vCPUs (AMD EPYC).", "a core hole of a slab in VASP, in PBEsol and then r²SCAN, 4 runs (92 atoms): 470 to 826 s each on 16 vCPUs (AMD EPYC, Intel Xeon).", "a core hole of a slab in VASP, in PBEsol and then r²SCAN and then HSE06, 4 runs (92 atoms): 1,433 to 1,979 s each on 16 vCPUs (AMD EPYC, Intel Xeon)."]}